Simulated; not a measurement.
{"formula": "Cu2HfSi", "space_group": "Cmcm", "property": "orbital make-up of the electronic states", "method": {"name": "r²SCAN, with Löwdin's projections of the states", "program": "our DFT code", "known_error": "In our tests on 61 crystals, our DFT code and VASP agreed within 0.05 eV on a centre and 1 point on a share nine times in ten, but another choice of orbitals often changes a share by 10 to 60% of itself, and typically moves a centre by 0.1 eV, or by 0.3 for an early metal's d and 0.7 for a metal's p."}, "notes": ["Our DFT code projects the states on free atoms' orbitals, made orthogonal by Löwdin's method, and our own script averages over energy, so counts and shares are approximate.", "A shell's centre is the mean energy of the middle 80% of its filled states, over all its element's atoms, and its marks are the means around their 10% and 90% points. Its count includes its share of the bonds, so a formally empty shell has one too.", "Energies are from the Fermi level, and states are counted down to −12 eV, or −17 for Hf 5d and Si 3p. A shell may have gaps between its marks, so its centre is a mean and needn't be a level. Weight in a distant band can pull a mark far out, and the centre too.", "Densities of states are of both spins, and are converged to about 5%, except beside narrow peaks and in dips. Those at the Fermi level are averaged over about 0.1 eV, so beside a steep edge they take in its tail.", "The rest of the states lies in shells that aren't named, such as most elements' outer s, or in no orbital, as between the atoms. Most metals' empty p shells aren't projected on, so their neighbours' counts and shares take in part of that weight.", "These states are calculated without spin–orbit coupling, which would split Hf 5d."], "values": {"filled_shells": {"Cu 3d": {"electrons_per_atom": 9.7, "centre_eV": -4.0, "lower_mark_eV": -5.2, "upper_mark_eV": -2.7}, "Hf 5d": {"electrons_per_atom": 3.3, "centre_eV": -2.99, "lower_mark_eV": -7.1, "upper_mark_eV": -0.6}, "Si 3p": {"electrons_per_atom": 3.4, "centre_eV": -4.1, "lower_mark_eV": -6.9, "upper_mark_eV": -1.2}}, "states_at_the_fermi_level_per_eV_per_atom": 0.3, "mean_states_per_eV_per_atom_in_ranges_from_the_fermi_level": {"−1.5 to 0 eV": 0.38, "−0.3 to 0 eV": 0.26, "0 to 0.3 eV": 0.3, "0 to 1.5 eV": 0.44}, "shares_at_the_fermi_level_percent": {"Hf 5d": 60, "Cu 3d": 14, "Si 3p": 9, "the rest": 17}, "states_at_the_fermi_level_per_eV_per_atom_of_its_element": {"Cu 3d": 0.081, "Hf 5d": 0.72, "Si 3p": 0.11}}, "structure": {"cell": {"a": 3.897, "b": 9.339, "c": 6.246}, "sites": [["Cu", "8f", 0, 0.1292, 0.0537], ["Hf", "4c", 0, 0.4186, 0.25], ["Si", "4c", 0, 0.7059, 0.25]], "relaxed_in": "r²SCAN", "starting_structure": "a calculated one from the Alexandria database"}, "ground_state": {"method": "r²SCAN", "program": "our DFT code", "energy_above_hull_meV_per_atom": 76, "magnetic_order": "none"}, "notes_on_the_results": {"notes": ["Within 1.5 eV of the Fermi level the density of states, per eV and atom and averaged over about 0.1 eV, is highest (0.67) at the upper end of that range. Within 1.5 eV of the Fermi level it is lowest (0.22) at −0.30 eV."]}, "run_times": {"this_property": ["Our DFT code, r²SCAN single point with density of states (8 atoms, 600 k-points, 3,564-point k-mesh for the density of states): 58 s on 16 vCPUs (Intel Xeon)."]}}